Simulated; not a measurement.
{"series": "Wet etching by water, with 3 further water molecules: Ge–GeH₃, with GeH₃ or OGeH₃ on the centre", "what_changes": "the number of OGeH₃ groups on the centre", "about": "These values are gathered from the members' own records, and the series may have further members that aren't given here. A pair of members is compared in the methods that have both. The methods disagree on it if two put it in opposite orders, each by more than any stated margin, and it's otherwise too close to tell if one is within that margin. Signs are counted likewise. A percentage is null where the mean size is within the margin. Agreement between methods doesn't show that they're right.", "quantities": [{"quantity": "the free-energy barrier at 25 °C, in kJ/mol, as the largest rise from the separate reactants, their complex or an intermediate", "methods_and_checks": ["Each cluster is a free molecule, whose name gives the bond that breaks after a dash, or as atoms 1 and 2 of its SMILES, and one step's rate isn't a film's etch rate. The functionals' values are def2-TZVPD single points by PySCF 2.15.1, in SMD water unless another continuum is named, on B3LYP-D4's structures, which a learned potential proposed, and with B3LYP-D4's vibrations. Any CCSD(T) is Psi4 1.11's DLPNO, with MP2's correction to the basis limit and ωB97M-V's solvation. The separate reactants are the cluster alone, and the etchant with its waters, each at 1 mol/L but for water, which is pure. Every method's barrier is along the path whose top is the lowest found by ωB97M-V, though it may start from a minimum beside that path, and every method's highest free energy is on that same path, which needn't be the lowest by the other methods. These calculations missed their check against measurements. ωB97M-V's barriers are 13 kJ/mol (17%) off on average for molecules in water, and order 49 of 53 clearly different pairs rightly, but its differences are about as far off as the measured ones are large. Against films' etch rates it's 27 kJ/mol (30%) off for Si, Ge and their compounds, and 44 (54%) too low for metals' oxides. It orders only 24 of 35 clear pairs of films rightly, and wrongly makes nitride faster than silica in dilute HF, and Ge slower than Si in H₂O₂."], "members": [{"member": "Ge(GeH₃)₃–GeH₃", "note": "Direct. Its record lists a doubt.", "ωB97M-V": 184.3, "PBE0-D3(BJ)": 187.8, "r²SCAN-D4": 183.1, "LC-ωPBE-D3(BJ)": 199.2, "ωB97M-V in C-PCM": 217.4}, {"member": "Ge(OGeH₃)(GeH₃)₂–GeH₃", "note": "Associative.", "ωB97M-V": 142.4, "PBE0-D3(BJ)": 139.0, "r²SCAN-D4": 133.3, "LC-ωPBE-D3(BJ)": 155.8, "ωB97M-V in C-PCM": 152.8}, {"member": "Ge(OGeH₃)₂(GeH₃)–GeH₃", "note": "Associative.", "ωB97M-V": 138.5, "PBE0-D3(BJ)": 133.5, "r²SCAN-D4": 126.0, "LC-ωPBE-D3(BJ)": 150.2, "ωB97M-V in C-PCM": 146.4}, {"member": "Ge(OGeH₃)₃–GeH₃", "note": "Associative.", "ωB97M-V": 155.4, "PBE0-D3(BJ)": 150.2, "r²SCAN-D4": 142.5, "LC-ωPBE-D3(BJ)": 167.8, "ωB97M-V in C-PCM": 167.6}], "agreement": {"margin": 4.0, "all methods": {"on_each_member's_sign": {"agree": 4, "disagree": 0}, "on_each_pair's_order": {"agree": 5, "disagree": 0, "too_close_to_tell": 1}}, "PBE0-D3(BJ) against ωB97M-V": {"on_each_member's_sign": {"agree": 4, "disagree": 0}, "on_each_pair's_order": {"agree": 5, "disagree": 0, "too_close_to_tell": 1}, "mean_difference": -2.53, "mean_absolute_difference_as_percent_of_the_mean_size": 2.8, "mean_absolute_difference_in_changes_between_members_as_percent_of_their_mean_size": 18.4}, "r²SCAN-D4 against ωB97M-V": {"on_each_member's_sign": {"agree": 4, "disagree": 0}, "on_each_pair's_order": {"agree": 5, "disagree": 0, "too_close_to_tell": 1}, "mean_difference": -8.93, "mean_absolute_difference_as_percent_of_the_mean_size": 5.8, "mean_absolute_difference_in_changes_between_members_as_percent_of_their_mean_size": 25.6}, "LC-ωPBE-D3(BJ) against ωB97M-V": {"on_each_member's_sign": {"agree": 4, "disagree": 0}, "on_each_pair's_order": {"agree": 5, "disagree": 0, "too_close_to_tell": 1}, "mean_difference": 13.1, "mean_absolute_difference_as_percent_of_the_mean_size": 8.4, "mean_absolute_difference_in_changes_between_members_as_percent_of_their_mean_size": 7.0}, "ωB97M-V in C-PCM against ωB97M-V": {"on_each_member's_sign": {"agree": 4, "disagree": 0}, "on_each_pair's_order": {"agree": 5, "disagree": 0, "too_close_to_tell": 1}, "mean_difference": 15.9, "mean_absolute_difference_as_percent_of_the_mean_size": 10.2, "mean_absolute_difference_in_changes_between_members_as_percent_of_their_mean_size": 51.5}}}, {"quantity": "the path's highest free energy above the separate reactants at 25 °C, in kJ/mol", "methods_and_checks": ["Each cluster is a free molecule, whose name gives the bond that breaks after a dash, or as atoms 1 and 2 of its SMILES, and one step's rate isn't a film's etch rate. The functionals' values are def2-TZVPD single points by PySCF 2.15.1, in SMD water unless another continuum is named, on B3LYP-D4's structures, which a learned potential proposed, and with B3LYP-D4's vibrations. Any CCSD(T) is Psi4 1.11's DLPNO, with MP2's correction to the basis limit and ωB97M-V's solvation. The separate reactants are the cluster alone, and the etchant with its waters, each at 1 mol/L but for water, which is pure. Every method's barrier is along the path whose top is the lowest found by ωB97M-V, though it may start from a minimum beside that path, and every method's highest free energy is on that same path, which needn't be the lowest by the other methods. These calculations missed their check against measurements. ωB97M-V's barriers are 13 kJ/mol (17%) off on average for molecules in water, and order 49 of 53 clearly different pairs rightly, but its differences are about as far off as the measured ones are large. Against films' etch rates it's 27 kJ/mol (30%) off for Si, Ge and their compounds, and 44 (54%) too low for metals' oxides. It orders only 24 of 35 clear pairs of films rightly, and wrongly makes nitride faster than silica in dilute HF, and Ge slower than Si in H₂O₂."], "members": [{"member": "Ge(GeH₃)₃–GeH₃", "ωB97M-V": 184.3, "PBE0-D3(BJ)": 187.8, "r²SCAN-D4": 183.1, "LC-ωPBE-D3(BJ)": 199.2, "ωB97M-V in C-PCM": 217.4}, {"member": "Ge(OGeH₃)(GeH₃)₂–GeH₃", "ωB97M-V": 142.4, "PBE0-D3(BJ)": 139.0, "r²SCAN-D4": 133.3, "LC-ωPBE-D3(BJ)": 155.8, "ωB97M-V in C-PCM": 152.8}, {"member": "Ge(OGeH₃)₂(GeH₃)–GeH₃", "ωB97M-V": 138.5, "PBE0-D3(BJ)": 133.5, "r²SCAN-D4": 126.0, "LC-ωPBE-D3(BJ)": 150.2, "ωB97M-V in C-PCM": 146.4}, {"member": "Ge(OGeH₃)₃–GeH₃", "ωB97M-V": 155.4, "PBE0-D3(BJ)": 150.2, "r²SCAN-D4": 142.5, "LC-ωPBE-D3(BJ)": 167.8, "ωB97M-V in C-PCM": 167.6}], "agreement": {"margin": 4.0, "all methods": {"on_each_member's_sign": {"agree": 4, "disagree": 0}, "on_each_pair's_order": {"agree": 5, "disagree": 0, "too_close_to_tell": 1}}, "PBE0-D3(BJ) against ωB97M-V": {"on_each_member's_sign": {"agree": 4, "disagree": 0}, "on_each_pair's_order": {"agree": 5, "disagree": 0, "too_close_to_tell": 1}, "mean_difference": -2.53, "mean_absolute_difference_as_percent_of_the_mean_size": 2.8, "mean_absolute_difference_in_changes_between_members_as_percent_of_their_mean_size": 18.4}, "r²SCAN-D4 against ωB97M-V": {"on_each_member's_sign": {"agree": 4, "disagree": 0}, "on_each_pair's_order": {"agree": 5, "disagree": 0, "too_close_to_tell": 1}, "mean_difference": -8.93, "mean_absolute_difference_as_percent_of_the_mean_size": 5.8, "mean_absolute_difference_in_changes_between_members_as_percent_of_their_mean_size": 25.6}, "LC-ωPBE-D3(BJ) against ωB97M-V": {"on_each_member's_sign": {"agree": 4, "disagree": 0}, "on_each_pair's_order": {"agree": 5, "disagree": 0, "too_close_to_tell": 1}, "mean_difference": 13.1, "mean_absolute_difference_as_percent_of_the_mean_size": 8.4, "mean_absolute_difference_in_changes_between_members_as_percent_of_their_mean_size": 7.0}, "ωB97M-V in C-PCM against ωB97M-V": {"on_each_member's_sign": {"agree": 4, "disagree": 0}, "on_each_pair's_order": {"agree": 5, "disagree": 0, "too_close_to_tell": 1}, "mean_difference": 15.9, "mean_absolute_difference_as_percent_of_the_mean_size": 10.2, "mean_absolute_difference_in_changes_between_members_as_percent_of_their_mean_size": 51.5}}}, {"quantity": "the free energy of the whole reaction with the neutral reagent, between separate molecules with no explicit water at 25 °C, in kJ/mol", "methods_and_checks": ["Each cluster is a free molecule, whose name gives the bond that breaks after a dash, or as atoms 1 and 2 of its SMILES, and one step's rate isn't a film's etch rate. The functionals' values are def2-TZVPD single points by PySCF 2.15.1, in SMD water unless another continuum is named, on B3LYP-D4's structures, which a learned potential proposed, and with B3LYP-D4's vibrations. Any CCSD(T) is Psi4 1.11's DLPNO, with MP2's correction to the basis limit and ωB97M-V's solvation. The separate reactants are the cluster alone, and the etchant with its waters, each at 1 mol/L but for water, which is pure.", "Against eight measured equilibria, ωB97M-V's net reactions are 28 kJ/mol (109%) too favourable for the four in which HF replaces a borate's OH, and 6 (47%) off on average for the rest."], "members": [{"member": "Ge(GeH₃)₃–GeH₃", "ωB97M-V": 22.0, "PBE0-D3(BJ)": 34.6, "r²SCAN-D4": 22.4, "LC-ωPBE-D3(BJ)": 29.0, "ωB97M-V in C-PCM": 23.1}, {"member": "Ge(OGeH₃)(GeH₃)₂–GeH₃", "ωB97M-V": -12.9, "PBE0-D3(BJ)": 0.8, "r²SCAN-D4": -11.6, "LC-ωPBE-D3(BJ)": -6.8, "ωB97M-V in C-PCM": -12.8}, {"member": "Ge(OGeH₃)₂(GeH₃)–GeH₃", "ωB97M-V": -26.1, "PBE0-D3(BJ)": -13.8, "r²SCAN-D4": -25.4, "LC-ωPBE-D3(BJ)": -21.9, "ωB97M-V in C-PCM": -25.5}, {"member": "Ge(OGeH₃)₃–GeH₃", "ωB97M-V": -12.8, "PBE0-D3(BJ)": -2.8, "r²SCAN-D4": -12.7, "LC-ωPBE-D3(BJ)": -11.1, "ωB97M-V in C-PCM": -12.9}], "agreement": {"margin": 4.0, "all methods": {"on_each_member's_sign": {"agree": 2, "disagree": 0, "too_close_to_tell": 2}, "on_each_pair's_order": {"agree": 5, "disagree": 0, "too_close_to_tell": 1}}, "PBE0-D3(BJ) against ωB97M-V": {"on_each_member's_sign": {"agree": 2, "disagree": 0, "too_close_to_tell": 2}, "on_each_pair's_order": {"agree": 5, "disagree": 0, "too_close_to_tell": 1}, "mean_difference": 12.2, "mean_absolute_difference_as_percent_of_the_mean_size": 65.9, "mean_absolute_difference_in_changes_between_members_as_percent_of_their_mean_size": 7.9}, "r²SCAN-D4 against ωB97M-V": {"on_each_member's_sign": {"agree": 4, "disagree": 0}, "on_each_pair's_order": {"agree": 5, "disagree": 0, "too_close_to_tell": 1}, "mean_difference": 0.625, "mean_absolute_difference_as_percent_of_the_mean_size": 3.4, "mean_absolute_difference_in_changes_between_members_as_percent_of_their_mean_size": 2.7}, "LC-ωPBE-D3(BJ) against ωB97M-V": {"on_each_member's_sign": {"agree": 4, "disagree": 0}, "on_each_pair's_order": {"agree": 5, "disagree": 0, "too_close_to_tell": 1}, "mean_difference": 4.75, "mean_absolute_difference_as_percent_of_the_mean_size": 25.7, "mean_absolute_difference_in_changes_between_members_as_percent_of_their_mean_size": 12.3}, "ωB97M-V in C-PCM against ωB97M-V": {"on_each_member's_sign": {"agree": 4, "disagree": 0}, "on_each_pair's_order": {"agree": 5, "disagree": 0, "too_close_to_tell": 1}, "mean_difference": 0.425, "mean_absolute_difference_as_percent_of_the_mean_size": 2.6, "mean_absolute_difference_in_changes_between_members_as_percent_of_their_mean_size": 2.8}}}]}